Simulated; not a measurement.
{"material": "amorphous Lu₀.₇Hf₀.₃O₁.₆₅ on 4H-SiC", "family": "amorphous insulators on GaN and silicon carbide", "design": {"channel": "4H-SiC", "host": "Lu", "guest": "Hf", "share": 0.3, "nitrogen": 0}, "what": "one periodic stack of amorphous Lu₀.₇Hf₀.₃O₁.₆₅ and 4H-SiC(0001), with two interfaces", "formula": "Hf10Lu24C120H24O68Si120", "method": "Quenched from the melt with the learned potential PET-MAD, and partly relaxed in r²SCAN with the channel's inner planes held. The barriers use this stack's line-up, HSE06 edges for the channel, and dielectric-dependent PBE0 edges for the vibrating glass. The channel is two mirrored halves, whose backs are capped with hydrogen and face each other across a gap.", "check_against_measurements": {"summary": "Barriers for holes were compared with 18 photoemission values from three groups, mostly of simple oxides on GaN. A change of insulator within one group's values was 0.63 eV off, against 1.03 eV for predicting no change, but among the metal oxides alone it was hardly better than predicting no change. Barriers for electrons failed the same check (1.6 eV off, no better than no change), and oxynitrides, the interface's own dipole and the other properties are unchecked.", "properties": {"barrier for holes": {"bar": "missed, with an error in a change of 0.63 eV, where 0.5 was allowed and predicting no change gives 1.03", "least_change_taken_as_resolved": "0.65 eV"}}, "failed": {"barrier for electrons": "an error in a change of 1.63 eV, against a bar of 0.50 and 1.60 for predicting no change"}}, "known_limit": "Against 12 measured cases on GaN and SiC, ten of this method's conduction edges were within about 0.8 eV, as often high as low. MgO's was about 3 eV too low, and that of an oxide of Al and Ti 1.5 eV too high. So a change in the barrier for electrons between insulators was no better than predicting none.", "caveats": ["By our own rule, a cell is partly crystallised if its cations' strongest Bragg peak is over half a perfect crystal's. Glassy ones have 0.15 to 0.4 of it, and some lie between.", "The hybrid's gaps of these glasses can miss those of real films by about 2 eV either way. Silica's is 9.9 eV against a measured 8.9 (Afanas'ev and Stesmans, 2000), and MgO's barriers on GaN are 2.3 eV for holes and 0.1 for electrons, against a measured 1.2 and 2.8 (Supardan and colleagues, 2019)."], "quench_ps": 13.8, "partly_crystallised": false, "strongest_bragg_peak_of_the_cations": 0.347, "barriers_ev": {"electrons": 0.605, "holes": 2.048}, "r2scan_gap_at_one_k_point_ev": 2.844, "largest_force_left_ev_angstrom": 0.286, "structure_from_learned_potential": {"lattice_angstrom": [[9.228, 5.328, 0.0], [-9.228, 5.328, 0.0], [0.0, 0.0, 44.487]], "sites_fractional": [["Si", 0.9923, 0.4992, 0.614], ["Si", 0.1686, 0.8338, 0.6157], ["Si", 0.9987, 0.9988, 0.6162], ["Si", 0.1646, 0.3381, 0.6156], ["Si", 0.3251, 0.6619, 0.6137], ["Si", 0.3387, 0.1675, 0.6149], ["Si", 0.5011, 0.5014, 0.6172], ["Si", 0.6659, 0.8319, 0.6173], ["Si", 0.4994, 0.9962, 0.616], ["Si", 0.6625, 0.3291, 0.617], ["Si", 0.8331, 0.667, 0.6165], ["Si", 0.8304, 0.1649, 0.617], ["C", 0.1614, 0.6652, 0.6004], ["C", 0.3349, 0.9996, 0.6014], ["C", 0.1669, 0.1682, 0.6035], ["C", 0.3332, 0.4987, 0.6017], ["C", 0.4985, 0.8293, 0.6023], ["C", 0.5008, 0.3355, 0.6019], ["C", 0.6671, 0.6677, 0.6026], ["C", 0.832, 0.9983, 0.6027], ["C", 0.6649, 0.1645, 0.6021], ["C", 0.8265, 0.4985, 0.6018], ["C", 0.9999, 0.8336, 0.6023], ["C", 0.9968, 0.3325, 0.6018], ["Si", 0.1656, 0.6666, 0.5587], ["Si", 0.3339, 1.0, 0.5592], ["Si", 0.1665, 0.167, 0.5598], ["Si", 0.3335, 0.4994, 0.5592], ["Si", 0.5003, 0.8329, 0.5595], ["Si", 0.5006, 0.3341, 0.5595], ["Si", 0.6668, 0.667, 0.5598], ["Si", 0.8328, 0.9994, 0.5598], ["Si", 0.6663, 0.1664, 0.5597], ["Si", 0.8315, 0.4997, 0.5594], ["Si", 0.9997, 0.8333, 0.5596], ["Si", 0.9993, 0.3329, 0.5593], ["C", 0.1667, 0.5, 0.5454], ["C", 0.3333, 0.8333, 0.5454], ["C", 0.1667, 1.0, 0.5454], ["C", 0.3333, 0.3333, 0.5454], ["C", 0.5, 0.6667, 0.5454], ["C", 0.5, 0.1667, 0.5454], ["C", 0.6667, 0.5, 0.5454], ["C", 0.8333, 0.8333, 0.5454], ["C", 0.6667, 1.0, 0.5454], ["C", 0.8333, 0.3333, 0.5454], ["C", 0.0, 0.6667, 0.5454], ["C", 0.0, 0.1667, 0.5454], ["Si", 0.1667, 0.5, 0.5028], ["Si", 0.3333, 0.8333, 0.5028], ["Si", 0.1667, 1.0, 0.5028], ["Si", 0.3333, 0.3333, 0.5028], ["Si", 0.5, 0.6667, 0.5028], ["Si", 0.5, 0.1667, 0.5028], ["Si", 0.6667, 0.5, 0.5028], ["Si", 0.8333, 0.8333, 0.5028], ["Si", 0.6667, 1.0, 0.5028], ["Si", 0.8333, 0.3333, 0.5028], ["Si", 0.0, 0.6667, 0.5028], ["Si", 0.0, 0.1667, 0.5028], ["C", 0.1667, 0.6667, 0.4886], ["C", 0.3333, 0.0, 0.4886], ["C", 0.1667, 0.1667, 0.4886], ["C", 0.3333, 0.5, 0.4886], ["C", 0.5, 0.8333, 0.4886], ["C", 0.5, 0.3333, 0.4886], ["C", 0.6667, 0.6667, 0.4886], ["C", 0.8333, 0.0, 0.4886], ["C", 0.6667, 0.1667, 0.4886], ["C", 0.8333, 0.5, 0.4886], ["C", 0.0, 0.8333, 0.4886], ["C", 0.0, 0.3333, 0.4886], ["Si", 0.1667, 0.6667, 0.4462], ["Si", 0.3333, 0.0, 0.4462], ["Si", 0.1667, 0.1667, 0.4462], ["Si", 0.3333, 0.5, 0.4462], ["Si", 0.5, 0.8333, 0.4462], ["Si", 0.5, 0.3333, 0.4462], ["Si", 0.6667, 0.6667, 0.4462], ["Si", 0.8333, 0.0, 0.4462], ["Si", 0.6667, 0.1667, 0.4462], ["Si", 0.8333, 0.5, 0.4462], ["Si", 0.0, 0.8333, 0.4462], ["Si", 0.0, 0.3333, 0.4462], ["C", 1.0, 0.5, 0.4322], ["C", 0.1667, 0.8333, 0.4322], ["C", 0.0, 0.0, 0.4322], ["C", 0.1667, 0.3333, 0.4322], ["C", 0.3333, 0.6667, 0.4322], ["C", 0.3333, 0.1667, 0.4322], ["C", 0.5, 0.5, 0.4322], ["C", 0.6667, 0.8333, 0.4322], ["C", 0.5, 1.0, 0.4322], ["C", 0.6667, 0.3333, 0.4322], ["C", 0.8333, 0.6667, 0.4322], ["C", 0.8333, 0.1667, 0.4322], ["Si", 1.0, 0.5, 0.3896], ["Si", 0.1667, 0.8333, 0.3896], ["Si", 0.0, 0.0, 0.3896], ["Si", 0.1667, 0.3333, 0.3896], ["Si", 0.3333, 0.6667, 0.3896], ["Si", 0.3333, 0.1667, 0.3896], ["Si", 0.5, 0.5, 0.3896], ["Si", 0.6667, 0.8333, 0.3896], ["Si", 0.5, 1.0, 0.3896], ["Si", 0.6667, 0.3333, 0.3896], ["Si", 0.8333, 0.6667, 0.3896], ["Si", 0.8333, 0.1667, 0.3896], ["C", 0.1667, 0.6667, 0.3754], ["C", 0.3333, 0.0, 0.3754], ["C", 0.1667, 0.1667, 0.3754], ["C", 0.3333, 0.5, 0.3754], ["C", 0.5, 0.8333, 0.3754], ["C", 0.5, 0.3333, 0.3754], ["C", 0.6667, 0.6667, 0.3754], ["C", 0.8333, 0.0, 0.3754], ["C", 0.6667, 0.1667, 0.3754], ["C", 0.8333, 0.5, 0.3754], ["C", 0.0, 0.8333, 0.3754], ["C", 0.0, 0.3333, 0.3754], ["H", 0.1667, 0.6667, 0.3514], ["H", 0.3333, 0.0, 0.3514], ["H", 0.1667, 0.1667, 0.3514], ["H", 0.3333, 0.5, 0.3514], ["H", 0.5, 0.8333, 0.3514], ["H", 0.5, 0.3333, 0.3514], ["H", 0.6667, 0.6667, 0.3514], ["H", 0.8333, 0.0, 0.3514], ["H", 0.6667, 0.1667, 0.3514], ["H", 0.8333, 0.5, 0.3514], ["H", 0.0, 0.8333, 0.3514], ["H", 0.0, 0.3333, 0.3514], ["Si", 0.0025, 0.5019, 0.0003], ["Si", 0.1647, 0.8329, 0.0002], ["Si", 0.9999, 0.0011, 0.002], ["Si", 0.1679, 0.3348, 0.9995], ["Si", 0.3348, 0.6652, 0.9982], ["Si", 0.3407, 0.1689, 0.0028], ["Si", 0.5002, 0.4978, 0.9992], ["Si", 0.6686, 0.837, 0.9983], ["Si", 0.4952, 0.9989, 0.0], ["Si", 0.6732, 0.3419, 0.9994], ["Si", 0.8346, 0.6751, 0.0003], ["Si", 0.832, 0.1668, 0.9983], ["C", 0.1696, 0.6678, 0.0136], ["C", 0.3312, 0.9977, 0.0151], ["C", 0.1695, 0.1692, 0.014], ["C", 0.3337, 0.4995, 0.0136], ["C", 0.5005, 0.8335, 0.0129], ["C", 0.5053, 0.3371, 0.0151], ["C", 0.6646, 0.6685, 0.0132], ["C", 0.8328, 0.0019, 0.014], ["C", 0.6662, 0.1682, 0.0128], ["C", 0.8383, 0.5071, 0.014], ["C", 0.0018, 0.8364, 0.0152], ["C", 0.9997, 0.3326, 0.0132], ["Si", 0.1674, 0.6669, 0.0563], ["Si", 0.3329, 0.9991, 0.0571], ["Si", 0.1671, 0.1675, 0.0567], ["Si", 0.3334, 0.5, 0.0562], ["Si", 0.5002, 0.833, 0.056], ["Si", 0.5015, 0.3346, 0.057], ["Si", 0.6659, 0.667, 0.0561], ["Si", 0.8325, 0.0002, 0.0565], ["Si", 0.6667, 0.1669, 0.0559], ["Si", 0.8342, 0.5013, 0.0565], ["Si", 0.0003, 0.8336, 0.0571], ["Si", 0.9997, 0.3329, 0.0562], ["C", 0.1667, 0.5, 0.0706], ["C", 0.3333, 0.8333, 0.0706], ["C", 0.1667, 1.0, 0.0706], ["C", 0.3333, 0.3333, 0.0706], ["C", 0.5, 0.6667, 0.0706], ["C", 0.5, 0.1667, 0.0706], ["C", 0.6667, 0.5, 0.0706], ["C", 0.8333, 0.8333, 0.0706], ["C", 0.6667, 1.0, 0.0706], ["C", 0.8333, 0.3333, 0.0706], ["C", 0.0, 0.6667, 0.0706], ["C", 0.0, 0.1667, 0.0706], ["Si", 0.1667, 0.5, 0.1132], ["Si", 0.3333, 0.8333, 0.1132], ["Si", 0.1667, 1.0, 0.1132], ["Si", 0.3333, 0.3333, 0.1132], ["Si", 0.5, 0.6667, 0.1132], ["Si", 0.5, 0.1667, 0.1132], ["Si", 0.6667, 0.5, 0.1132], ["Si", 0.8333, 0.8333, 0.1132], ["Si", 0.6667, 1.0, 0.1132], ["Si", 0.8333, 0.3333, 0.1132], ["Si", 0.0, 0.6667, 0.1132], ["Si", 0.0, 0.1667, 0.1132], ["C", 0.1667, 0.6667, 0.1274], ["C", 0.3333, 0.0, 0.1274], ["C", 0.1667, 0.1667, 0.1274], ["C", 0.3333, 0.5, 0.1274], ["C", 0.5, 0.8333, 0.1274], ["C", 0.5, 0.3333, 0.1274], ["C", 0.6667, 0.6667, 0.1274], ["C", 0.8333, 0.0, 0.1274], ["C", 0.6667, 0.1667, 0.1274], ["C", 0.8333, 0.5, 0.1274], ["C", 0.0, 0.8333, 0.1274], ["C", 0.0, 0.3333, 0.1274], ["Si", 0.1667, 0.6667, 0.1698], ["Si", 0.3333, 0.0, 0.1698], ["Si", 0.1667, 0.1667, 0.1698], ["Si", 0.3333, 0.5, 0.1698], ["Si", 0.5, 0.8333, 0.1698], ["Si", 0.5, 0.3333, 0.1698], ["Si", 0.6667, 0.6667, 0.1698], ["Si", 0.8333, 0.0, 0.1698], ["Si", 0.6667, 0.1667, 0.1698], ["Si", 0.8333, 0.5, 0.1698], ["Si", 0.0, 0.8333, 0.1698], ["Si", 0.0, 0.3333, 0.1698], ["C", 1.0, 0.5, 0.1838], ["C", 0.1667, 0.8333, 0.1838], ["C", 0.0, 0.0, 0.1838], ["C", 0.1667, 0.3333, 0.1838], ["C", 0.3333, 0.6667, 0.1838], ["C", 0.3333, 0.1667, 0.1838], ["C", 0.5, 0.5, 0.1838], ["C", 0.6667, 0.8333, 0.1838], ["C", 0.5, 1.0, 0.1838], ["C", 0.6667, 0.3333, 0.1838], ["C", 0.8333, 0.6667, 0.1838], ["C", 0.8333, 0.1667, 0.1838], ["Si", 1.0, 0.5, 0.2264], ["Si", 0.1667, 0.8333, 0.2264], ["Si", 0.0, 0.0, 0.2264], ["Si", 0.1667, 0.3333, 0.2264], ["Si", 0.3333, 0.6667, 0.2264], ["Si", 0.3333, 0.1667, 0.2264], ["Si", 0.5, 0.5, 0.2264], ["Si", 0.6667, 0.8333, 0.2264], ["Si", 0.5, 1.0, 0.2264], ["Si", 0.6667, 0.3333, 0.2264], ["Si", 0.8333, 0.6667, 0.2264], ["Si", 0.8333, 0.1667, 0.2264], ["C", 0.1667, 0.6667, 0.2406], ["C", 0.3333, 0.0, 0.2406], ["C", 0.1667, 0.1667, 0.2406], ["C", 0.3333, 0.5, 0.2406], ["C", 0.5, 0.8333, 0.2406], ["C", 0.5, 0.3333, 0.2406], ["C", 0.6667, 0.6667, 0.2406], ["C", 0.8333, 0.0, 0.2406], ["C", 0.6667, 0.1667, 0.2406], ["C", 0.8333, 0.5, 0.2406], ["C", 0.0, 0.8333, 0.2406], ["C", 0.0, 0.3333, 0.2406], ["H", 0.1667, 0.6667, 0.2646], ["H", 0.3333, 0.0, 0.2646], ["H", 0.1667, 0.1667, 0.2646], ["H", 0.3333, 0.5, 0.2646], ["H", 0.5, 0.8333, 0.2646], ["H", 0.5, 0.3333, 0.2646], ["H", 0.6667, 0.6667, 0.2646], ["H", 0.8333, 0.0, 0.2646], ["H", 0.6667, 0.1667, 0.2646], ["H", 0.8333, 0.5, 0.2646], ["H", 0.0, 0.8333, 0.2646], ["H", 0.0, 0.3333, 0.2646], ["O", 0.4494, 0.9266, 0.7148], ["Lu", 0.9849, 0.8064, 0.8149], ["Lu", 0.3817, 0.6077, 0.7465], ["O", 0.6865, 0.3651, 0.9634], ["O", 0.4828, 0.1856, 0.8488], ["O", 0.6664, 0.8306, 0.6554], ["Lu", 0.0253, 0.631, 0.7533], ["O", 0.7773, 0.0564, 0.7339], ["O", 0.2371, 0.6856, 0.7616], ["Lu", 0.9894, 0.345, 0.9314], ["O", 0.6373, 0.1683, 0.9141], ["O", 0.1749, 0.8369, 0.6519], ["O", 0.1913, 0.3853, 0.7525], ["O", 0.8094, 0.822, 0.8004], ["Lu", 0.1883, 0.1519, 0.9396], ["O", 0.1673, 0.332, 0.9614], ["O", 0.0108, 0.1101, 0.7715], ["Lu", 0.0282, 0.8059, 0.6852], ["Lu", 0.5691, 0.0024, 0.7539], ["O", 0.496, 0.9803, 0.6527], ["Hf", 0.1225, 0.4987, 0.6794], ["O", 0.0091, 0.6122, 0.7047], ["Lu", 0.6913, 0.2755, 0.8736], ["O", 0.0485, 0.6431, 0.8058], ["O", 0.0472, 0.1358, 0.7123], ["O", 0.4512, 0.8567, 0.9105], ["O", 0.4093, 0.9179, 0.7995], ["O", 0.5039, 0.6098, 0.8984], ["Hf", 0.9855, 0.254, 0.7432], ["Lu", 0.818, 0.8924, 0.7557], ["O", 0.8656, 0.3691, 0.8435], ["O", 0.8985, 0.4396, 0.9032], ["O", 0.2789, 0.6091, 0.7063], ["O", 0.2494, 0.3018, 0.8417], ["O", 0.5499, 0.6947, 0.71], ["O", 0.1148, 0.7321, 0.904], ["O", 0.154, 0.8234, 0.9633], ["O", 0.4764, 0.9873, 0.9633], ["O", 0.3514, 0.1711, 0.6516], ["O", 0.5138, 0.5151, 0.6538], ["Lu", 0.8084, 0.389, 0.8002], ["Hf", 0.2669, 0.7044, 0.8064], ["O", 0.3558, 0.1685, 0.9666], ["Lu", 0.3321, 0.5128, 0.8616], ["O", 0.2305, 0.6365, 0.8497], ["Lu", 0.9335, 0.6169, 0.9343], ["Lu", 0.4491, 0.0928, 0.6862], ["O", 0.6889, 0.5051, 0.7115], ["O", 0.9995, 0.0045, 0.9651], ["O", 0.051, 0.0319, 0.9042], ["Lu", 0.018, 0.5777, 0.8653], ["O", 0.4665, 0.4702, 0.7661], ["Lu", 0.8375, 0.0207, 0.6862], ["Hf", 0.8654, 0.8945, 0.9295], ["O", 0.8639, 0.6547, 0.8507], ["Lu", 0.186, 0.1801, 0.6751], ["O", 0.3361, 0.6521, 0.9615], ["Hf", 0.629, 0.9935, 0.9318], ["Hf", 0.6676, 0.6428, 0.6852], ["O", 0.846, 0.83, 0.7063], ["Lu", 0.5814, 0.3665, 0.7516], ["Lu", 0.6029, 0.6383, 0.798], ["Hf", 0.3638, 0.5166, 0.9317], ["O", 0.2973, 0.6457, 0.6499], ["O", 0.0249, 0.8378, 0.7604], ["O", 0.6537, 0.3142, 0.6535], ["O", 0.489, 0.4823, 0.9625], ["O", 0.601, 0.2044, 0.7847], ["O", 0.5488, 0.5756, 0.8421], ["O", 0.2276, 0.0298, 0.7035], ["Lu", 0.7917, 0.3918, 0.6907], ["O", 0.9758, 0.4964, 0.6506], ["O", 0.8284, 0.7202, 0.9078], ["Lu", 0.5188, 0.2778, 0.9316], ["O", 0.1894, 0.4595, 0.9046], ["O", 0.3484, 0.5707, 0.8031], ["O", 0.6832, 0.8574, 0.961], ["O", 0.5848, 0.8049, 0.7672], ["O", 0.1625, 0.3497, 0.6535], ["Lu", 0.1526, 0.0532, 0.7466], ["O", 0.3398, 0.318, 0.9111], ["O", 0.6285, 0.4151, 0.8922], ["O", 0.0048, 0.4992, 0.9631], ["O", 0.9633, 0.3336, 0.7025], ["O", 0.8303, 0.1652, 0.961], ["O", 0.6094, 0.2259, 0.7184], ["O", 0.0035, 0.0032, 0.6543], ["O", 0.7723, 0.9793, 0.9062], ["O", 0.3323, 0.1787, 0.7761], ["Hf", 0.4005, 0.0931, 0.8104], ["O", 0.8283, 0.1569, 0.6532], ["Lu", 0.4537, 0.7867, 0.6817], ["Lu", 0.265, 0.3356, 0.793], ["Lu", 0.2474, 0.1366, 0.8714], ["O", 0.323, 0.0608, 0.9112], ["O", 0.8425, 0.7041, 0.9644], ["O", 0.8377, 0.6747, 0.6541], ["Hf", 0.6794, 0.6038, 0.8767], ["Hf", 0.2899, 0.8729, 0.9266], ["O", 0.9228, 0.3894, 0.7623], ["O", 0.7421, 0.5267, 0.781], ["O", 0.1947, 0.9904, 0.8301]]}, "structure_after_r2scan": {"lattice_angstrom": [[9.228, 5.328, 0.0], [-9.228, 5.328, 0.0], [0.0, 0.0, 44.487]], "sites_fractional": [["Si", 0.9943, 0.4992, 0.6146], ["Si", 0.1675, 0.8327, 0.6164], ["Si", 0.9993, 0.9978, 0.6165], ["Si", 0.1665, 0.3352, 0.6152], ["Si", 0.3263, 0.6604, 0.6131], ["Si", 0.3388, 0.1656, 0.6144], ["Si", 0.4996, 0.4988, 0.6162], ["Si", 0.6645, 0.8309, 0.6173], ["Si", 0.4982, 0.9955, 0.6155], ["Si", 0.6626, 0.3275, 0.6173], ["Si", 0.8313, 0.6649, 0.6165], ["Si", 0.8307, 0.1645, 0.6172], ["C", 0.162, 0.665, 0.6007], ["C", 0.3332, 0.9973, 0.6012], ["C", 0.1668, 0.1659, 0.603], ["C", 0.3329, 0.4969, 0.601], ["C", 0.4981, 0.8288, 0.602], ["C", 0.5014, 0.3339, 0.6016], ["C", 0.6663, 0.6665, 0.6025], ["C", 0.8322, 0.9977, 0.603], ["C", 0.6652, 0.1637, 0.6022], ["C", 0.8276, 0.4971, 0.6023], ["C", 0.999, 0.832, 0.6026], ["C", 0.9981, 0.3323, 0.6022], ["Si", 0.1655, 0.6666, 0.5589], ["Si", 0.3334, 0.9993, 0.5592], ["Si", 0.1666, 0.1666, 0.5596], ["Si", 0.3333, 0.4991, 0.559], ["Si", 0.5002, 0.8327, 0.5594], ["Si", 0.5009, 0.3338, 0.5594], ["Si", 0.6668, 0.6669, 0.5598], ["Si", 0.8328, 0.9991, 0.56], ["Si", 0.6664, 0.1663, 0.5598], ["Si", 0.8317, 0.4993, 0.5596], ["Si", 0.9996, 0.833, 0.5598], ["Si", 0.9995, 0.333, 0.5596], ["C", 0.1667, 0.5, 0.5454], ["C", 0.3333, 0.8333, 0.5454], ["C", 0.1667, 1.0, 0.5454], ["C", 0.3333, 0.3333, 0.5454], ["C", 0.5, 0.6667, 0.5454], ["C", 0.5, 0.1667, 0.5454], ["C", 0.6667, 0.5, 0.5454], ["C", 0.8333, 0.8333, 0.5454], ["C", 0.6667, 1.0, 0.5454], ["C", 0.8333, 0.3333, 0.5454], ["C", 0.0, 0.6667, 0.5454], ["C", 0.0, 0.1667, 0.5454], ["Si", 0.1667, 0.5, 0.5028], ["Si", 0.3333, 0.8333, 0.5028], ["Si", 0.1667, 1.0, 0.5028], ["Si", 0.3333, 0.3333, 0.5028], ["Si", 0.5, 0.6667, 0.5028], ["Si", 0.5, 0.1667, 0.5028], ["Si", 0.6667, 0.5, 0.5028], ["Si", 0.8333, 0.8333, 0.5028], ["Si", 0.6667, 1.0, 0.5028], ["Si", 0.8333, 0.3333, 0.5028], ["Si", 0.0, 0.6667, 0.5028], ["Si", 0.0, 0.1667, 0.5028], ["C", 0.1667, 0.6667, 0.4886], ["C", 0.3333, 0.0, 0.4886], ["C", 0.1667, 0.1667, 0.4886], ["C", 0.3333, 0.5, 0.4886], ["C", 0.5, 0.8333, 0.4886], ["C", 0.5, 0.3333, 0.4886], ["C", 0.6667, 0.6667, 0.4886], ["C", 0.8333, 0.0, 0.4886], ["C", 0.6667, 0.1667, 0.4886], ["C", 0.8333, 0.5, 0.4886], ["C", 0.0, 0.8333, 0.4886], ["C", 0.0, 0.3333, 0.4886], ["Si", 0.1667, 0.6667, 0.4462], ["Si", 0.3333, 0.0, 0.4462], ["Si", 0.1667, 0.1667, 0.4462], ["Si", 0.3333, 0.5, 0.4462], ["Si", 0.5, 0.8333, 0.4462], ["Si", 0.5, 0.3333, 0.4462], ["Si", 0.6667, 0.6667, 0.4462], ["Si", 0.8333, 0.0, 0.4462], ["Si", 0.6667, 0.1667, 0.4462], ["Si", 0.8333, 0.5, 0.4462], ["Si", 0.0, 0.8333, 0.4462], ["Si", 0.0, 0.3333, 0.4462], ["C", 1.0, 0.5, 0.4322], ["C", 0.1667, 0.8333, 0.4322], ["C", 0.0, 0.0, 0.4322], ["C", 0.1667, 0.3333, 0.4322], ["C", 0.3333, 0.6667, 0.4322], ["C", 0.3333, 0.1667, 0.4322], ["C", 0.5, 0.5, 0.4322], ["C", 0.6667, 0.8333, 0.4322], ["C", 0.5, 1.0, 0.4322], ["C", 0.6667, 0.3333, 0.4322], ["C", 0.8333, 0.6667, 0.4322], ["C", 0.8333, 0.1667, 0.4322], ["Si", 1.0, 0.5, 0.3896], ["Si", 0.1667, 0.8333, 0.3896], ["Si", 0.0, 0.0, 0.3896], ["Si", 0.1667, 0.3333, 0.3896], ["Si", 0.3333, 0.6667, 0.3896], ["Si", 0.3333, 0.1667, 0.3896], ["Si", 0.5, 0.5, 0.3896], ["Si", 0.6667, 0.8333, 0.3896], ["Si", 0.5, 1.0, 0.3896], ["Si", 0.6667, 0.3333, 0.3896], ["Si", 0.8333, 0.6667, 0.3896], ["Si", 0.8333, 0.1667, 0.3896], ["C", 0.1667, 0.6667, 0.3754], ["C", 0.3333, 0.0, 0.3754], ["C", 0.1667, 0.1667, 0.3754], ["C", 0.3333, 0.5, 0.3754], ["C", 0.5, 0.8333, 0.3754], ["C", 0.5, 0.3333, 0.3754], ["C", 0.6667, 0.6667, 0.3754], ["C", 0.8333, 0.0, 0.3754], ["C", 0.6667, 0.1667, 0.3754], ["C", 0.8333, 0.5, 0.3754], ["C", 0.0, 0.8333, 0.3754], ["C", 0.0, 0.3333, 0.3754], ["H", 0.1667, 0.6667, 0.3514], ["H", 0.3333, 0.0, 0.3514], ["H", 0.1667, 0.1667, 0.3514], ["H", 0.3333, 0.5, 0.3514], ["H", 0.5, 0.8333, 0.3514], ["H", 0.5, 0.3333, 0.3514], ["H", 0.6667, 0.6667, 0.3514], ["H", 0.8333, 0.0, 0.3514], ["H", 0.6667, 0.1667, 0.3514], ["H", 0.8333, 0.5, 0.3514], ["H", 0.0, 0.8333, 0.3514], ["H", 0.0, 0.3333, 0.3514], ["Si", 0.0015, 0.5017, 0.0005], ["Si", 0.1646, 0.8324, 0.0002], ["Si", 0.0001, 0.001, 0.0021], ["Si", 0.1671, 0.3347, 0.9997], ["Si", 0.3351, 0.6664, 0.9989], ["Si", 0.3401, 0.1685, 0.0025], ["Si", 0.4997, 0.4967, 0.9995], ["Si", 0.669, 0.8371, 0.9985], ["Si", 0.4956, 0.9991, 0.0002], ["Si", 0.672, 0.3404, 0.9999], ["Si", 0.8341, 0.6739, 0.0004], ["Si", 0.8318, 0.1665, 0.9989], ["C", 0.169, 0.6676, 0.0137], ["C", 0.3312, 0.9978, 0.0149], ["C", 0.1694, 0.1691, 0.014], ["C", 0.3337, 0.4998, 0.0136], ["C", 0.5011, 0.8341, 0.0132], ["C", 0.5042, 0.336, 0.0153], ["C", 0.6642, 0.6679, 0.0132], ["C", 0.8333, 0.0017, 0.0142], ["C", 0.6658, 0.1676, 0.0131], ["C", 0.8375, 0.5062, 0.0142], ["C", 0.0017, 0.836, 0.0151], ["C", 0.9995, 0.333, 0.0134], ["Si", 0.1673, 0.6669, 0.0563], ["Si", 0.3327, 0.999, 0.0569], ["Si", 0.1672, 0.1674, 0.0567], ["Si", 0.3333, 0.4999, 0.0562], ["Si", 0.5003, 0.8331, 0.056], ["Si", 0.5012, 0.3342, 0.057], ["Si", 0.6658, 0.6668, 0.0561], ["Si", 0.8326, 0.0, 0.0565], ["Si", 0.6664, 0.1666, 0.056], ["Si", 0.8341, 0.5013, 0.0565], ["Si", 0.0005, 0.8335, 0.057], ["Si", 0.9997, 0.3329, 0.0563], ["C", 0.1667, 0.5, 0.0706], ["C", 0.3333, 0.8333, 0.0706], ["C", 0.1667, 1.0, 0.0706], ["C", 0.3333, 0.3333, 0.0706], ["C", 0.5, 0.6667, 0.0706], ["C", 0.5, 0.1667, 0.0706], ["C", 0.6667, 0.5, 0.0706], ["C", 0.8333, 0.8333, 0.0706], ["C", 0.6667, 1.0, 0.0706], ["C", 0.8333, 0.3333, 0.0706], ["C", 0.0, 0.6667, 0.0706], ["C", 0.0, 0.1667, 0.0706], ["Si", 0.1667, 0.5, 0.1132], ["Si", 0.3333, 0.8333, 0.1132], ["Si", 0.1667, 1.0, 0.1132], ["Si", 0.3333, 0.3333, 0.1132], ["Si", 0.5, 0.6667, 0.1132], ["Si", 0.5, 0.1667, 0.1132], ["Si", 0.6667, 0.5, 0.1132], ["Si", 0.8333, 0.8333, 0.1132], ["Si", 0.6667, 1.0, 0.1132], ["Si", 0.8333, 0.3333, 0.1132], ["Si", 0.0, 0.6667, 0.1132], ["Si", 0.0, 0.1667, 0.1132], ["C", 0.1667, 0.6667, 0.1274], ["C", 0.3333, 0.0, 0.1274], ["C", 0.1667, 0.1667, 0.1274], ["C", 0.3333, 0.5, 0.1274], ["C", 0.5, 0.8333, 0.1274], ["C", 0.5, 0.3333, 0.1274], ["C", 0.6667, 0.6667, 0.1274], ["C", 0.8333, 0.0, 0.1274], ["C", 0.6667, 0.1667, 0.1274], ["C", 0.8333, 0.5, 0.1274], ["C", 0.0, 0.8333, 0.1274], ["C", 0.0, 0.3333, 0.1274], ["Si", 0.1667, 0.6667, 0.1698], ["Si", 0.3333, 0.0, 0.1698], ["Si", 0.1667, 0.1667, 0.1698], ["Si", 0.3333, 0.5, 0.1698], ["Si", 0.5, 0.8333, 0.1698], ["Si", 0.5, 0.3333, 0.1698], ["Si", 0.6667, 0.6667, 0.1698], ["Si", 0.8333, 0.0, 0.1698], ["Si", 0.6667, 0.1667, 0.1698], ["Si", 0.8333, 0.5, 0.1698], ["Si", 0.0, 0.8333, 0.1698], ["Si", 0.0, 0.3333, 0.1698], ["C", 1.0, 0.5, 0.1838], ["C", 0.1667, 0.8333, 0.1838], ["C", 0.0, 0.0, 0.1838], ["C", 0.1667, 0.3333, 0.1838], ["C", 0.3333, 0.6667, 0.1838], ["C", 0.3333, 0.1667, 0.1838], ["C", 0.5, 0.5, 0.1838], ["C", 0.6667, 0.8333, 0.1838], ["C", 0.5, 1.0, 0.1838], ["C", 0.6667, 0.3333, 0.1838], ["C", 0.8333, 0.6667, 0.1838], ["C", 0.8333, 0.1667, 0.1838], ["Si", 1.0, 0.5, 0.2264], ["Si", 0.1667, 0.8333, 0.2264], ["Si", 0.0, 0.0, 0.2264], ["Si", 0.1667, 0.3333, 0.2264], ["Si", 0.3333, 0.6667, 0.2264], ["Si", 0.3333, 0.1667, 0.2264], ["Si", 0.5, 0.5, 0.2264], ["Si", 0.6667, 0.8333, 0.2264], ["Si", 0.5, 1.0, 0.2264], ["Si", 0.6667, 0.3333, 0.2264], ["Si", 0.8333, 0.6667, 0.2264], ["Si", 0.8333, 0.1667, 0.2264], ["C", 0.1667, 0.6667, 0.2406], ["C", 0.3333, 0.0, 0.2406], ["C", 0.1667, 0.1667, 0.2406], ["C", 0.3333, 0.5, 0.2406], ["C", 0.5, 0.8333, 0.2406], ["C", 0.5, 0.3333, 0.2406], ["C", 0.6667, 0.6667, 0.2406], ["C", 0.8333, 0.0, 0.2406], ["C", 0.6667, 0.1667, 0.2406], ["C", 0.8333, 0.5, 0.2406], ["C", 0.0, 0.8333, 0.2406], ["C", 0.0, 0.3333, 0.2406], ["H", 0.1667, 0.6667, 0.2646], ["H", 0.3333, 0.0, 0.2646], ["H", 0.1667, 0.1667, 0.2646], ["H", 0.3333, 0.5, 0.2646], ["H", 0.5, 0.8333, 0.2646], ["H", 0.5, 0.3333, 0.2646], ["H", 0.6667, 0.6667, 0.2646], ["H", 0.8333, 0.0, 0.2646], ["H", 0.6667, 0.1667, 0.2646], ["H", 0.8333, 0.5, 0.2646], ["H", 0.0, 0.8333, 0.2646], ["H", 0.0, 0.3333, 0.2646], ["O", 0.4721, 0.9448, 0.7132], ["Lu", 0.9886, 0.8144, 0.8166], ["Lu", 0.3749, 0.6126, 0.7453], ["O", 0.6838, 0.3609, 0.964], ["O", 0.4874, 0.1849, 0.8503], ["O", 0.6616, 0.8292, 0.6553], ["Lu", 0.0198, 0.6358, 0.754], ["O", 0.7978, 0.0675, 0.7344], ["O", 0.2393, 0.697, 0.7622], ["Lu", 0.9812, 0.3446, 0.9317], ["O", 0.6486, 0.1782, 0.9149], ["O", 0.1676, 0.833, 0.6528], ["O", 0.2295, 0.3729, 0.7441], ["O", 0.8117, 0.8154, 0.7978], ["Lu", 0.1887, 0.1548, 0.9393], ["O", 0.1663, 0.3332, 0.9616], ["O", 0.037, 0.1246, 0.773], ["Lu", 0.0109, 0.7998, 0.6845], ["Lu", 0.5915, 0.0216, 0.752], ["O", 0.4939, 0.9817, 0.6521], ["Hf", 0.1324, 0.4902, 0.6774], ["O", 0.9792, 0.6136, 0.7069], ["Lu", 0.6971, 0.2838, 0.8742], ["O", 0.0536, 0.6573, 0.808], ["O", 0.0432, 0.108, 0.7125], ["O", 0.4582, 0.8652, 0.9101], ["O", 0.4184, 0.9163, 0.8035], ["O", 0.5054, 0.6115, 0.9016], ["Hf", 0.0106, 0.2575, 0.7425], ["Lu", 0.8359, 0.8976, 0.754], ["O", 0.8721, 0.3743, 0.8441], ["O", 0.9008, 0.4515, 0.9035], ["O", 0.2617, 0.6256, 0.7064], ["O", 0.2651, 0.3091, 0.8412], ["O", 0.5272, 0.6787, 0.708], ["O", 0.1266, 0.7426, 0.9031], ["O", 0.1551, 0.8228, 0.9629], ["O", 0.4781, 0.9874, 0.9633], ["O", 0.3522, 0.1662, 0.6508], ["O", 0.5054, 0.5071, 0.6528], ["Lu", 0.8286, 0.3729, 0.7989], ["Hf", 0.2651, 0.7075, 0.8067], ["O", 0.3548, 0.169, 0.9662], ["Lu", 0.3299, 0.5079, 0.8653], ["O", 0.2284, 0.6236, 0.8492], ["Lu", 0.9502, 0.633, 0.9346], ["Lu", 0.4788, 0.1187, 0.6855], ["O", 0.6576, 0.4841, 0.7091], ["O", 0.0009, 0.0064, 0.9651], ["O", 0.0546, 0.0279, 0.9042], ["Lu", 0.0216, 0.5851, 0.8651], ["O", 0.4979, 0.4858, 0.7723], ["Lu", 0.8396, 0.0195, 0.6857], ["Hf", 0.867, 0.8967, 0.9299], ["O", 0.8653, 0.6644, 0.8514], ["Lu", 0.1963, 0.179, 0.6767], ["O", 0.3375, 0.657, 0.962], ["Hf", 0.6344, 0.9992, 0.9324], ["Hf", 0.652, 0.6329, 0.6844], ["O", 0.8285, 0.8181, 0.7055], ["Lu", 0.5925, 0.3684, 0.7524], ["Lu", 0.5887, 0.6709, 0.7998], ["Hf", 0.3603, 0.5182, 0.9338], ["O", 0.3019, 0.6405, 0.6493], ["O", 0.0332, 0.8489, 0.7579], ["O", 0.6567, 0.3139, 0.6542], ["O", 0.4863, 0.4775, 0.9626], ["O", 0.6153, 0.2004, 0.7858], ["O", 0.5497, 0.6093, 0.8445], ["O", 0.2808, 0.0782, 0.7067], ["Lu", 0.8032, 0.4033, 0.6912], ["O", 0.9843, 0.4993, 0.6517], ["O", 0.8289, 0.7216, 0.9084], ["Lu", 0.5223, 0.2869, 0.9318], ["O", 0.1857, 0.4612, 0.9063], ["O", 0.3416, 0.5723, 0.7986], ["O", 0.6837, 0.859, 0.9611], ["O", 0.5917, 0.8178, 0.7646], ["O", 0.1698, 0.3441, 0.6534], ["Lu", 0.1773, 0.0666, 0.7477], ["O", 0.335, 0.3203, 0.9098], ["O", 0.6239, 0.419, 0.8906], ["O", 0.0032, 0.5002, 0.9634], ["O", 0.9752, 0.339, 0.7033], ["O", 0.8293, 0.1651, 0.9617], ["O", 0.6415, 0.2323, 0.7207], ["O", 0.0065, 0.0028, 0.6547], ["O", 0.7802, 0.9884, 0.9068], ["O", 0.3553, 0.189, 0.7779], ["Hf", 0.4116, 0.0932, 0.8119], ["O", 0.8311, 0.1595, 0.6536], ["Lu", 0.4481, 0.7917, 0.6811], ["Lu", 0.2793, 0.3419, 0.7927], ["Lu", 0.2565, 0.1409, 0.8715], ["O", 0.3331, 0.0697, 0.9112], ["O", 0.8427, 0.702, 0.9645], ["O", 0.8309, 0.6691, 0.6541], ["Hf", 0.6795, 0.6124, 0.8776], ["Hf", 0.299, 0.8819, 0.9267], ["O", 0.9824, 0.3903, 0.7687], ["O", 0.7944, 0.5109, 0.771], ["O", 0.203, 0.9951, 0.8301]]}, "definitions": "The barrier for holes is the channel's valence edge less the insulator's, and that for electrons is the insulator's conduction edge less the channel's. By our own rule, the glass's valence edge passes over one filled level for every 20 anions, which in oxides usually puts it 0.2 to 0.7 eV under the highest, and with nitrogen can put it further. Its conduction edge passes over up to as many empty levels that are spread over fewer than ten atoms.", "run_times": ["r²SCAN and HSE06 on the channel's crystal (8 atoms): 8 s on 16 vCPUs (Intel Xeon).", "melt, quench and vibrations of the glass with PET-MAD, 6 runs (98 atoms): 1,496 to 2,487 s each on 4 vCPUs (AMD EPYC, Intel Xeon).", "r²SCAN relaxation of the glass in the DFT code, 6 runs (98 atoms): 164 to 827 s each on 16 vCPUs (AMD EPYC, Intel Xeon).", "levels of the glass in the DFT code, once with HSE06 and twice with dielectric-dependent PBE0, 6 runs (98 atoms): 479 to 1,295 s each on 16 vCPUs (AMD EPYC, Intel Xeon).", "melt and quench of the insulator on the channel with PET-MAD, 10 runs (270 atoms): 1,225 to 4,466 s each on 16 vCPUs (AMD EPYC, Intel Xeon).", "r²SCAN relaxation of the stack in the DFT code, 10 runs (366 atoms): 213 to 1,420 s each on 16 vCPUs (AMD EPYC, Intel Xeon)."]}